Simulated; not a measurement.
{"formula": "K3Ce(PO4)2", "space_group": "P2_1/m", "property": "electric field gradients and quadrupole couplings", "method": {"name": "r²SCAN+U (U = 1 eV on Ce)", "program": "dft", "known_error": "In our tests on 74 crystals, none a known magnet or with a U, 83 quadrupole couplings lay typically 10% from the measured ones, but small ones can be far off, and in four salts with nearly degenerate d orbitals Fe's Mössbauer splittings were mostly 1.6 to 3 times too large."}, "notes": ["The gradients are for atoms at rest. Vzz is the tensor's principal value of largest size. A coupling is the size of eQVzz/h, for the isotope's tabulated quadrupole moment Q (Stone, IAEA, INDC(NDS)-0833, 2021). A site's number counts its element's sites in the structure's order.", "Spin–orbit coupling is left out, which can move the gradients at and beside Ce. In our tests it moved some heavy elements' by next to nothing, and Bi's in Bi₂Se₃ by over half.", "The gradients are those of the magnetic state, whose order, uneven filling of the orbitals or slight distortion can give a site a gradient or an asymmetry that the structure's symmetry forbids. Where it makes a site's atoms differ, the largest is given. An NQR line leaves out the hyperfine field of that order, which would split it.", "The remaining notes are on the crystal's structure and ground state.", "In our tests on UO₂, CeO₂ and CeF₃, the gap in r²SCAN+U was about 1 to 3 eV too narrow (against the measured gaps in Chen and Kaltsoyannis, J. Phys. Chem. C 126, 11426, 2022; Lukens et al., Chemical Science, 2023; and Itoh et al., Journal of Luminescence, 2009).", "r²SCAN+U can choose the wrong magnetic order, or give one to a crystal that really has none."], "caution": "Some of these results are doubtful; see the notes after them.", "values": {"sites": {"K1": {"Vzz_1e21_V_per_m2": -1.79, "asymmetry": 0.06, "Vzz_axis": "at 13° to its shortest bond (to O)", "isotope": "39K", "quadrupole_coupling_size_MHz": 2.62, "highest_NQR_line_MHz": 1.31}, "K2": {"Vzz_1e21_V_per_m2": 1.83, "asymmetry": 0.34, "Vzz_axis": "at 41° to its shortest bond (to O)", "isotope": "39K", "quadrupole_coupling_size_MHz": 2.67, "highest_NQR_line_MHz": 1.36}, "K3": {"Vzz_1e21_V_per_m2": -0.81, "asymmetry": 0.39, "Vzz_axis": "at 17° to its shortest bond (to O)", "isotope": "39K", "quadrupole_coupling_size_MHz": 1.18, "highest_NQR_line_MHz": 0.603}, "Ce": {"Vzz_1e21_V_per_m2": null}, "P1": {"Vzz_1e21_V_per_m2": -0.21, "asymmetry": 0.81}, "P2": {"Vzz_1e21_V_per_m2": -1.94, "asymmetry": 0.26}, "O1": {"Vzz_1e21_V_per_m2": 7.19, "asymmetry": 0.24, "isotope": "17O", "quadrupole_coupling_size_MHz": 4.45, "highest_NQR_line_MHz": 1.32}, "O2": {"Vzz_1e21_V_per_m2": 7.17, "asymmetry": 0.1, "isotope": "17O", "quadrupole_coupling_size_MHz": 4.44, "highest_NQR_line_MHz": 1.33}, "O3": {"Vzz_1e21_V_per_m2": 8.86, "asymmetry": 0.05, "isotope": "17O", "quadrupole_coupling_size_MHz": 5.48, "highest_NQR_line_MHz": 1.64}, "O4": {"Vzz_1e21_V_per_m2": 7.67, "asymmetry": 0.03, "isotope": "17O", "quadrupole_coupling_size_MHz": 4.75, "highest_NQR_line_MHz": 1.42}, "O5": {"Vzz_1e21_V_per_m2": 7.65, "asymmetry": 0.21, "isotope": "17O", "quadrupole_coupling_size_MHz": 4.73, "highest_NQR_line_MHz": 1.41}, "O6": {"Vzz_1e21_V_per_m2": 8.39, "asymmetry": 0.09, "isotope": "17O", "quadrupole_coupling_size_MHz": 5.19, "highest_NQR_line_MHz": 1.56}}}, "structure": {"cell": {"a": 7.457, "b": 5.662, "c": 9.615, "beta": 90.85}, "sites": [["K", "2e", 0.0089, 0.25, 0.1907], ["K", "2e", 0.3, 0.25, 0.9165], ["K", "2e", 0.8615, 0.25, 0.5939], ["Ce", "2e", 0.5086, 0.25, 0.2912], ["P", "2e", 0.3006, 0.25, 0.5743], ["P", "2e", 0.7382, 0.25, 0.9145], ["O", "2e", 0.2148, 0.25, 0.4268], ["O", "2e", 0.5059, 0.25, 0.5572], ["O", "2e", 0.6809, 0.25, 0.0687], ["O", "2e", 0.9415, 0.25, 0.901], ["O", "4f", 0.2423, 0.0271, 0.6546], ["O", "4f", 0.3414, 0.5275, 0.1578]], "relaxed_in": "r²SCAN+U (U = 1 eV on Ce)", "starting_structure": "a measured one from the Crystallography Open Database"}, "ground_state": {"method": "r²SCAN+U", "program": "dft", "energy_above_hull_meV_per_atom": 0, "magnetic_order": "ferromagnetic", "kind_of_order_is_decided_in_this_method": false}, "notes_on_the_results": {"notes": ["In 10²¹ V/m², Vzz comes out as −11.5 (asymmetry 0.48) at Ce. That isn't given as a value, since the f shell may be partly filled, and this calculation can't be relied on for which of its orbitals are filled.", "Where the asymmetry is near 1, Vzz's sign and axis say little.", "The remaining notes are on the crystal's structure and ground state.", "The magnetic order is undecided, since the lowest states are too close to rank with confidence.", "The electrons with a U may settle in several states, and this is the lowest that a search found in this cell."]}, "run_times": {"this_property": ["r²SCAN+U single point with electric field gradients (28 atoms, 90 k-points, spin-polarised): 42 s on 16 vCPUs (AMD EPYC)."]}}